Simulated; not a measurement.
{"formula": "Sc3ZnN", "space_group": "Cmmm", "property": "plasma frequency and Fermi velocity", "method": {"name": "r²SCAN", "program": "The DFT code and BoltzTraP2 26.3.1", "known_error": "In our tests on 28 metals, its plasma frequencies missed the measured ones by 13% in the median and were mostly too high, most of all in the magnets Fe and FeSn, at 1.7 and 2.6 times the measured."}, "notes": ["BoltzTraP2 interpolated the bands from 1410 irreducible k-points. The sums over the Fermi surface are at 300 K, without spin–orbit coupling. The plasma frequency is Drude's, unscreened. All electrons are taken to have one mean free path λ, which isn't calculated. Correlations that make electrons heavier are left out."], "caution": "The crystal's structure or ground state is in some doubt; see the notes after the results.", "structure": {"cell": {"a": 6.214, "b": 12.462, "c": 4.389}, "sites": [["Sc", "4e", 0.25, 0.25, 0], ["Sc", "4g", 0.2463, 0, 0], ["Sc", "4j", 0, 0.1366, 0.5], ["Zn", "4j", 0, 0.3784, 0.5], ["N", "4i", 0, 0.1291, 0]], "relaxed_in": "r²SCAN", "starting_structure": "a calculated one from the Alexandria database"}, "values": {"plasma_frequency_eV": 1.07, "rms_fermi_velocity_1e5_m_per_s": 1.43, "resistivity_times_mean_free_path_1e-16_ohm_m2": 70.8, "lowest_plasma_frequency_eV": 0.89, "highest_plasma_frequency_eV": 1.16, "resistivity_times_mean_free_path_along_best_axis_1e-16_ohm_m2": 56.9, "resistivity_times_mean_free_path_along_worst_axis_1e-16_ohm_m2": 91.5}, "ground_state": {"method": "r²SCAN", "program": "dft", "energy_above_hull_meV_per_atom": 78, "magnetic_order": "none"}, "notes_on_the_results": {"notes": ["The plasma frequency is 1.16 eV along b, 1.16 along c and 0.89 along a, with a root mean square of 1.07. On their own k-mesh, these sums have 0.36 states per eV and atom at the Fermi level.", "The resistivity times λ is 56.9 × 10⁻¹⁶ Ω m² along c, 71.9 along b and 91.5 along a, with a harmonic mean of 70.8.", "The remaining notes are on the crystal's structure and ground state.", "The crystal lies 78 meV per atom above another structure of this formula, one from OQMD in space group R-3c."]}, "run_times": {"this_property": ["r²SCAN single point with band energies, 7 runs (10 atoms, 280 k-points): from 8 s (bands at 83 k-points) to 16 s (bands at 1,410 k-points) on 16 vCPUs (AMD EPYC), summing to 79 s.", "BoltzTraP2, band interpolation and Boltzmann transport, 4 runs (10 atoms, 6 bands): from 3 s (83 irreducible k-points) to 12 s (1,410 irreducible k-points) on 4 vCPUs (AMD EPYC), summing to 22 s.", "Together these used 23 vCPU-minutes."]}}